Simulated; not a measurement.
{"title": "Cd dissolved in HfN", "series": ["Cd in conducting nitrides, between the sites", "Cd in conducting nitrides, on a metal's site", "Cd in conducting nitrides, on a non-metal's site", "Guests in HfN, between the sites", "Guests in HfN, on the Hf site", "Guests in HfN, on the N site"], "method": "Plane-wave PAW DFT in our DFT code, in a neutral periodic cell of the ideal crystal, of fixed size, at 0 K, with no zero-point energy or spin–orbit coupling. The learned potential PET-OMat-S 1.0 proposed starting structures, and gives none of the values. r²SCAN relaxed them with quicker settings: a 2×2×2 k-mesh, a smearing of 0.2 eV, coarser grids, larger cores for a host's late metals, and plane waves that fade out around 390 eV. r²SCAN's energies are single points at those structures, on a 6×6×6 mesh (interpolated from a coarser one) with that cutoff at 510 eV and a search for lower electronic and magnetic states, and are extrapolated from a smearing of 0.1 eV to none. PBEsol, RPBE and optB86b-vdW gave single points on the coarse mesh, with spin only where r²SCAN has moments and with those structures stretched to each one's own lattice, and take r²SCAN's correction for the mesh.", "definitions": "A solution energy is that of putting one guest atom in the crystal, and is positive where that costs energy. The guest comes from hexagonal close-packed Cd. A removed host atom goes to a reservoir at either of two limits. Each is where the host meets that pure element (hexagonal close-packed Hf; N₂ gas) or, if that comes first, where the other element's vacancies cost nothing. Each method has its own limits, which are named as in r²SCAN. These are outer bounds, which ignore antisites, the host's other compounds and any that the guest would form. A relaxation volume is by how much the defect would swell a free crystal, from the cell's pressure. The strain energy is roughly what that swelling would take off the solution energy, and hasn't been taken off. A route's highest saddle includes the making of any vacancy, and so is its activation energy in equilibrium, along its easiest direction. Routes and sites that aren't listed aren't compared, and may be lower.", "known_errors": "These solution energies haven't been checked against measurements. Interstitials' barriers in compounds haven't been checked against measurements. In compounds, activation energies were on average 51% off the measured ones, and 9 of 10 were too high. That misses our mark for the values. In tests, a final mesh 1.6 times as dense moved 9 solution energies by 0.03 eV on average (0.9% of their size, and 0.06 eV at most). Cells of twice the size moved 15 solution energies by 0.05 eV on average (1.4% of their size, and 0.19 eV at most). VASP in our DFT code's place moved 9 solution energies by 0.01 eV on average (0.3% of their size, and 0.03 eV at most).", "host": {"name": "HfN", "structure": "rock salt", "space_group": "Fm-3m (225)", "r²SCAN lattice constants, Å": [4.526, 4.526, 4.526], "r²SCAN bulk modulus, GPa": 282, "supercell": "128 sites, at least 12.8 Å from their images", "formation energy, eV per atom": {"r²SCAN": -1.88, "PBEsol": -1.88, "RPBE": -1.46, "optB86b-vdW": -1.88}, "r²SCAN mean Bader charges, e": {"Hf": 2.02, "N": -2.02}, "r²SCAN chemical potentials, in eV from the pure elements'": {"Hf-rich (where N vacancies cost nothing)": {"Hf": -0.43, "N": -3.33}, "N-rich (where Hf vacancies cost nothing)": {"Hf": -1.31, "N": -2.44}}}, "sites": {"on the Hf site": {"solution energy, eV": {"against pure Hf": {"r²SCAN": 4.3, "PBEsol": 4.75, "RPBE": 4.29, "optB86b-vdW": 4.6}, "Hf-rich (where N vacancies cost nothing)": {"r²SCAN": 3.87, "PBEsol": 4.4, "RPBE": 3.92, "optB86b-vdW": 4.28}, "N-rich (where Hf vacancies cost nothing)": {"r²SCAN": 2.99, "PBEsol": 2.51, "RPBE": 3.15, "optB86b-vdW": 2.62}}, "agreement": "r²SCAN, PBEsol, RPBE and optB86b-vdW put its value against pure Hf from 4.29 to 4.75 eV, a spread of 11% of r²SCAN's value.", "in r²SCAN": {"guest's nearest atoms' distances, Å": {"N": [2.34, 2.34, 2.34, 2.34, 2.34, 2.34]}, "guest's Bader charge, e": 1.08, "guest's Bader volume, Å³": 12.4, "guest's moment, μB": 0.0, "relaxation volume, Å³": 3.3, "those distances in the perfect crystal, Å": {"N": [2.26, 2.26, 2.26, 2.26, 2.26, 2.26]}, "guest's distance from the site, Å": 0.0, "largest move of a host atom, Å": 0.08, "strain energy of the fixed cell, eV": 0.01, "atoms around the guest (x y z from it, Å)": "N 0.00 2.34 0.00; N 0.00 -2.34 0.00; N 2.34 0.00 0.00; N 0.00 0.00 2.34; N 0.00 0.00 -2.34; N -2.34 0.00 0.00; Hf 0.00 2.26 -2.26; Hf -2.26 2.26 0.00; Hf 0.00 -2.26 2.26; Hf 2.26 0.00 -2.26; Hf -2.26 0.00 2.26; Hf 2.26 -2.26 0.00; Hf 2.27 2.27 0.00; Hf -2.27 -2.27 0.00; Hf 0.00 -2.27 -2.27; Hf -2.27 0.00 -2.27; Hf 0.00 2.27 2.27; Hf 2.27 0.00 2.27"}}, "on the N site": {"solution energy, eV": {"against pure N": {"r²SCAN": 10.63, "PBEsol": 10.3, "RPBE": 9.59, "optB86b-vdW": 10.28}, "Hf-rich (where N vacancies cost nothing)": {"r²SCAN": 7.3, "PBEsol": 6.89, "RPBE": 7.04, "optB86b-vdW": 6.84}, "N-rich (where Hf vacancies cost nothing)": {"r²SCAN": 8.18, "PBEsol": 8.79, "RPBE": 7.81, "optB86b-vdW": 8.5}}, "agreement": "r²SCAN, PBEsol, RPBE and optB86b-vdW put its value against pure N from 9.59 to 10.63 eV, a spread of 10% of r²SCAN's value.", "in r²SCAN": {"guest's nearest atoms' distances, Å": {"Hf": [2.5, 2.5, 2.5, 2.5, 2.5, 2.5]}, "guest's Bader charge, e": -1.48, "guest's Bader volume, Å³": 19.8, "guest's moment, μB": 0.0, "relaxation volume, Å³": 19.1, "those distances in the perfect crystal, Å": {"Hf": [2.26, 2.26, 2.26, 2.26, 2.26, 2.26]}, "guest's distance from the site, Å": 0.0, "largest move of a host atom, Å": 0.24, "strain energy of the fixed cell, eV": 0.22, "atoms around the guest (x y z from it, Å)": "Hf -2.50 0.00 0.00; Hf 0.00 -2.50 0.00; Hf 2.50 0.00 0.00; Hf 0.00 0.00 2.50; Hf 0.00 2.50 0.00; Hf 0.00 0.00 -2.50; N -2.30 0.01 -2.30; N 2.30 2.30 -0.01; N -2.30 -2.30 0.01; N -0.01 2.30 2.30; N 0.01 -2.30 -2.30; N 2.30 -0.01 2.30; N -2.30 2.30 0.00; N 0.00 -2.30 2.30; N 2.30 -2.30 0.00; N 2.30 0.00 -2.30; N -2.30 0.00 2.30; N 0.00 2.30 -2.30"}}, "added, as an interstitial": {"solution energy, eV": {"r²SCAN": 12.37, "PBEsol": 12.32, "RPBE": 11.81, "optB86b-vdW": 12.14}, "agreement": "r²SCAN, PBEsol, RPBE and optB86b-vdW put it from 11.81 to 12.37 eV, a spread of 5% of r²SCAN's value.", "in r²SCAN": {"form": "The guest is on a site of N, 0.18 Å from its centre. An atom of N (2.0 Å from the guest) lies off the sites, 2.01 Å from an atom of Hf.", "guest's nearest atoms' distances, Å": {"N": [2.03], "Hf": [2.46, 2.46, 2.46, 2.58, 2.58, 2.58]}, "guest's Bader charge, e": -0.92, "guest's Bader volume, Å³": 17.7, "guest's moment, μB": 0.0, "relaxation volume, Å³": 29.5, "atoms around the guest (x y z from it, Å)": "N 1.17 -1.17 1.17; Hf 0.12 2.45 0.12; Hf 0.11 -0.12 -2.45; Hf -2.45 -0.12 0.11; Hf 2.58 -0.10 0.11; Hf 0.10 -2.58 0.10; Hf 0.11 -0.09 2.58; N -2.20 -0.10 -2.20; N 0.10 2.20 -2.20; N -2.20 2.20 0.10; N -2.18 -2.42 0.11; N 0.11 -2.42 -2.18; N -2.18 -0.10 2.42; N 2.42 2.19 0.11; N 0.11 2.19 2.42; N 2.42 -0.10 -2.18", "strain energy of the fixed cell, eV": 0.51}}}, "compared": {"Hf-rich (where N vacancies cost nothing)": {"lowest of these sites": {"r²SCAN": "Hf site", "PBEsol": "Hf site", "RPBE": "Hf site", "optB86b-vdW": "Hf site"}, "each route's highest saddle over the guest on its lowest site, eV": {"as an interstitial": {"r²SCAN": 11.23, "PBEsol": 10.55, "RPBE": 10.55, "optB86b-vdW": 10.51}, "by Hf vacancies": {"r²SCAN": 5.21, "PBEsol": 6.23, "RPBE": 4.72, "optB86b-vdW": 5.91}, "by N vacancies": {"r²SCAN": 6.34, "PBEsol": 5.49, "RPBE": 5.77, "optB86b-vdW": 5.51}}, "lowest of these routes": {"r²SCAN": "by Hf vacancies", "PBEsol": "by N vacancies", "RPBE": "by Hf vacancies", "optB86b-vdW": "by N vacancies"}}, "N-rich (where Hf vacancies cost nothing)": {"lowest of these sites": {"r²SCAN": "Hf site", "PBEsol": "Hf site", "RPBE": "Hf site", "optB86b-vdW": "Hf site"}, "each route's highest saddle over the guest on its lowest site, or in a pair with a vacancy where that lies lower, eV": {"as an interstitial": {"r²SCAN": 12.14, "PBEsol": 12.49, "RPBE": 11.36, "optB86b-vdW": 12.21}, "by Hf vacancies": {"r²SCAN": 4.34, "PBEsol": 4.38, "RPBE": 4.0, "optB86b-vdW": 4.3}, "by N vacancies": {"r²SCAN": 9.02, "PBEsol": 11.22, "RPBE": 8.12, "optB86b-vdW": 10.53}}, "such a pair's depth under the lowest site, with its vacancy paid for and with no clusters, eV": {"on Hf sites": {"r²SCAN": 0.03, "PBEsol": 0.04, "RPBE": 0.04, "optB86b-vdW": 0.04}}, "lowest of these routes": {"r²SCAN": "by Hf vacancies", "PBEsol": "by Hf vacancies", "RPBE": "by Hf vacancies", "optB86b-vdW": "by Hf vacancies"}}}, "run_times": ["r²SCAN relaxation of the perfect supercell, in our DFT code (128 atoms): 129 s on 16 vCPUs (AMD EPYC).", "r²SCAN single points at the full cutoff, on the fine mesh with a search for lower electronic states, and on the coarse mesh, in our DFT code, 7 runs (128 to 129 atoms): 46 to 58 s each on one H100.", "single points in PBEsol, RPBE, optB86b-vdW, in our DFT code (128 atoms): 206 s on 8 vCPUs (AMD EPYC).", "relaxations of a reference crystal or molecule in each functional, in our DFT code, 8 runs (2 atoms): 8 to 22 s each on 8 vCPUs (AMD EPYC).", "a search for single sites' forms with the learned potential PET-OMat-S 1.0, which only proposes structures, 2 runs (128 atoms): 70 to 101 s each on 4 vCPUs (AMD EPYC).", "r²SCAN relaxations of one site, in our DFT code, 2 runs (128 atoms): 223 to 226 s each on 8 vCPUs (AMD EPYC 9755).", "single points in PBEsol, RPBE, optB86b-vdW, in our DFT code, 3 runs (128 to 129 atoms): 19 to 45 s each on one H100.", "a search for forms and paths with the learned potential PET-OMat-S 1.0, which only proposes structures (129 atoms): 1,970 s on 8 vCPUs (AMD EPYC).", "a stretch of the search for the lowest path, which is many r²SCAN relaxations and elastic bands, in our DFT code (129 atoms): 195 s on one H100."]}